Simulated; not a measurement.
{"formula": "BaUO3", "space_group": "Imma", "property": "magnetic ground state among collinear orders", "method": {"name": "r²SCAN+U (U = 1 eV on uranium)", "program": "dft", "known_error": "On oxides and halides of Ce and uranium we have tested it on only two measured magnets, which are too few to give its error."}, "notes": ["The moments are spins alone, and a site's is that within a sphere whose radius is about 0.4 of its atom's shortest bond.", "A label such as O1 counts that element's sites, in the structure's order.", "The values with spin–orbit coupling rest on a further run, with no atom moved and the spins started along c. All the others leave it out. A small change in an actinide's spin doesn't show that the coupling matters little.", "The moments on uranium are the spins alone, without the orbital moment, which opposes the spin and is usually as large or larger. The real moments on uranium, and their order, may be quite different, or they may vanish.", "In our tests on UO₂, CeO₂ and CeF₃, the gap in r²SCAN+U was about 1 to 3 eV too narrow (against the measured gaps in Chen and Kaltsoyannis, J. Phys. Chem. C 126, 11426, 2022; Lukens et al., Chemical Science, 2023; and Itoh et al., Journal of Luminescence, 2009).", "With spin–orbit coupling a gap in r²SCAN+U is usually too narrow, so it needn't be nearer the real one than the gap without."], "caution": "Some of these results are doubtful; see the notes after them.", "values": {"magnetic_order": "antiferromagnetic", "kind_of_order_is_decided_in_this_method": true, "net_moment_μB_per_formula_unit": 0.0, "site_moments_μB": {"U": [1.67, -1.67], "O1": [0.04, -0.04]}, "with_spin_orbit": {"sizes_of_spin_moments_μB": {"U": 1.57}}, "without_it_on_the_same_k_points": {"sizes_of_spin_moments_μB": {"U": 1.67}}, "list_of_orders": [{"order": "the ground state's order (spins opposed in none of the U–U pairs at 4.40 Å, all at 4.44 Å and none at 6.32 Å)", "energy_meV_per_magnetic_atom": -0.5}, {"order": "spins opposed in none of the U–U pairs at 4.40 Å, half at 4.44 Å and all at 6.32 Å", "energy_meV_per_magnetic_atom": -0.2}, {"order": "parallel spins", "energy_meV_per_magnetic_atom": 0}, {"order": "spins opposed in half of the U–U pairs at 4.40 Å, half at 4.44 Å and none at 6.32 Å", "energy_meV_per_magnetic_atom": 0.6}, {"order": "spins opposed in all of the U–U pairs at 4.40 Å, all at 4.44 Å and none at 6.32 Å", "energy_meV_per_magnetic_atom": 1.5}]}, "structure": {"cell": {"a": 6.236, "b": 8.8, "c": 6.323}, "sites": [["Ba", "4e", 0, 0.25, 0.488], ["U", "4a", 0, 0, 0], ["O", "4e", 0, 0.25, 0.9158], ["O", "8g", 0.25, 0.0503, 0.25]], "relaxed_in": "r²SCAN+U (U = 1 eV on uranium)", "starting_structure": "a calculated one from the Alexandria database"}, "ground_state": {"method": "r²SCAN+U", "program": "dft", "energy_above_hull_meV_per_atom": 0}, "notes_on_the_results": {"notes": ["By their coarse meshes of k-points, the list's energies can be several meV off.", "Spins are parallel out to 4.40 Å, and opposed in all of the U–U pairs at 4.44 Å and in none at 6.24 Å. The spins form alternating (001) layers, 3.2 Å apart. The pairs that O bridges at over 140° are U–O–U at 4.40 Å (153°), all parallel; and U–O–U at 4.44 Å (157°), all opposed.", "This is the lowest state found from nine collinear starts. The list's distances and energies, per U, are from rougher runs with fewer k-points, on the structure relaxed from parallel spins. With the full k-points, and relaxed only where that promised a gain, this state lies 0.5 meV per U below parallel spins. Relaxing this order promised next to no gain, so its structure is the one to which the parallel start relaxed. The list leaves out further states, from +1.5 up.", "The electrons with a U may settle in several states, and this is the lowest that a search found in this cell."]}}